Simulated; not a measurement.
{"formula": "Sr2AlNbO6", "space_group": "Fm-3m", "property": "point defect", "of": {"defect": "Ti on Nb's site"}, "method": {"name": "HSE06 supercell at one k-point, with the atoms held where r²SCAN left them after a search in PBEsol, and corrected for its size", "program": "VASP 6.6.1, with our DFT code for the band gap and the permittivities, and pydefect 0.10.1 for the correction", "known_error": "Only two deep acceptors' levels were checked, which were 0.06 and 0.13 eV deeper than measured; it binds localised holes less deeply than our study in r²SCAN, by up to 2 eV in the widest gaps."}, "notes": ["Where Ti has a partly filled d or f shell, its levels are less sure, since its structures and spins come from semilocal functionals, and a hybrid too can misplace such a shell.", "This Ti has no valence electron left to give once the defect's charge is −1, so at +1 the further holes are on the host's atoms. Only the nearest neighbours are listed, so longer bonds may be left out.", "In such a compound of Nb, HSE06's gap may be too wide as well as too narrow, and the levels' depths err with it.", "The remaining notes are on the crystal's structure and ground state.", "In a wide-gap oxide of Ti, V, Nb, Ta, Mo or W, the gap in r²SCAN is typically 0 to 15% below the measured edge of absorption, by our tests."], "caution": "Some of these results are doubtful; see the notes after them.", "values": {"host_band_gap_eV": 4.51, "stable_charges": null, "transition_levels": [{"charges": "+1/-1", "above_valence_band_eV": null, "below_conduction_band_eV": null}]}, "structure": {"cell": {"a": 7.788}, "sites": [["Sr", "8c", 0.25, 0.25, 0.25], ["Al", "4a", 0, 0, 0], ["Nb", "4b", 0.5, 0.5, 0.5], ["O", "24e", 0.2455, 0, 0]], "relaxed_in": "r²SCAN", "starting_structure": "a calculated one from the Materials Cloud three-dimensional crystals database, as copied in the data set Massive Atomic Diversity"}, "ground_state": {"method": "r²SCAN", "program": "our DFT code", "energy_above_hull_meV_per_atom": 0, "magnetic_order": "none"}, "notes_on_the_results": {"notes": ["Charges from +3 to −1 were calculated, in a supercell of 60 atoms whose images lie 9.5 Å apart. There, at one mean-value k-point, away from Γ, VASP relaxed 16 defect structures with PBEsol, and then, with r²SCAN, the best at each charge that the defect held. A relaxation stops, often at its first step in the second functional, once it is predicted to gain under 4 meV more in the first or 8 meV in the second, and that gain is counted. One that runs out of steps may have up to 50 meV left. The size correction (after Kumagai and Oba) uses a static permittivity of 26.", "VASP then ran HSE06 on three of the defect's structures and on the perfect cell, with the atoms held. Those are the states that were stable in r²SCAN or might become so, with any other spin that lay lowest in PBEsol but that neither of the two could hold, and the hybrid hasn't tested any other charge. The valence-band top is the perfect cell's highest level, moved by r²SCAN's step from its k-point to the true top, and the gap of 4.5 eV is HSE06's by our DFT code.", "As the Fermi level rises through the gap, the defect's charge seems to go from +1 to −1. (+1/−1) isn't settled: at a charge of 0, the study in r²SCAN, with self-interaction taken out, traps its hole, and the hybrid binds it less than that study does, and by under 0.6 eV if at all, on a structure from that study. Whatever that state's energy, the charges +1 and −1 cross 0.48 eV above the valence-band top and 4.03 eV below the conduction-band bottom, so the acceptor level is at least that deep. The charge of +1 may not be stable at all, since the state at a charge of 0 may lie lower.", "Counting from the valence-band top, the study from r²SCAN's energies, in the same gap, has (+1/0) unsettled at 0.00 eV; (0/−1) at 0.77 eV. That study's energy at a charge of 0 isn't plain r²SCAN's, whose self-interaction tends to spread a carrier. The trapped hole's energy is taken from its orbital, as calculated in the same structure without that carrier.", "At a charge of −1, it has 6 O at 1.97 Å, where Nb had 6 O at 1.98 Å. At a charge of +1, it has 6 O at 1.83 to 2.01 Å, where Nb had 6 O at 1.98 Å, and lies 0.3 Å off the site, and two O have formed a bond of 1.54 Å.", "At a charge of +1, HSE06 leaves a force of 0.7 eV/Å, net of any in the perfect cell, on an atom, so that state might gain up to some tenths of an eV by relaxing. With self-interaction taken out, the study in r²SCAN traps a hole 0.77 eV from the valence-band top, at a charge of 0. Methods can differ by half an eV or more on such a carrier, even on one structure.", "These further numbers aren't settled. A state at a charge of 0 isn't counted, since a carrier is bound less than in r²SCAN with its self-interaction taken out. If it is counted, then by HSE06's own states, at +1, 0 and −1, the metastable (0/−1) lies 0.47 eV above the valence-band top."]}, "run_times": {"this_property": ["Our DFT code, r²SCAN single point (10 atoms, 4×4×4 k-mesh): 4 s on 4 vCPUs (Intel Xeon 6975P-C).", "Our DFT code, HSE06 single point (10 atoms, 4×4×4 k-mesh): 8 s on 16 vCPUs (Intel Xeon).", "Our DFT code, r²SCAN single point with band energies (10 atoms, 6×6×6 k-mesh, bands at 4 k-points): 6 s on 4 vCPUs (Intel Xeon 6975P-C).", "Our DFT code, r²SCAN DFPT Γ-point phonons, permittivity and Born charges with their ground state (10 atoms, 4×4×4 k-mesh, further k-points of its own for the field's response): 24 s on 4 vCPUs (AMD EPYC).", "pydefect, finite-size charge corrections, 24 runs: 1 to 4 s each on 4 vCPUs (AMD EPYC), summing to 53 s.", "Its runs, timed or not, include those on the perfect crystal, and the semilocal search for the defect's structures."]}}